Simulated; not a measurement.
{"series": "recombinative desorption, as the crystal changes (reaction: Cl* + H* → HCl(g); face: (001)-2×1; cover of the other sites: none; site: neighbouring atoms of two dimers in one row; a guest atom: with one P atom as the first atom's partner in its dimer)", "what_changes": "the crystal", "about": "These values are gathered from the members' own records, and the series may have further members that aren't given here. A pair of members is compared in the methods that have both. The methods disagree on it if two put it in opposite orders, each by more than any stated margin, and it's otherwise too close to tell if one is within that margin. Signs are counted likewise. A percentage is null where the mean size is within the margin. Agreement between methods doesn't show that they're right.", "quantities": [{"quantity": "the reaction energy, in eV", "methods_and_checks": ["Plane-wave PAW DFT on slabs in the DFT code, with no zero-point terms. A learned potential proposed the structures, r²SCAN+rVV10 converged them, and any other method is a single point on those. This sort of step missed our check against measurements. Against 6 measured barriers to the desorption of H₂ from Si, Ge and diamond, and of HCl and HBr from Ge, with zero-point terms added and the lowest of our mechanisms for each, r²SCAN+rVV10 was off by 0.33 eV on average (15% of their mean size), and too high in 4. On the same structures the error was 0.34 eV (15%) in HSE06-D3(BJ), 0.43 eV (19%) in rev-vdW-DF2, 0.49 eV (21%) in RPBE. Of 8 differences over 0.3 eV between those cases, r²SCAN+rVV10 had the right sign in 8, and was off by 0.63 eV (39%) on average. Most of the references rest on desorption peaks with an assumed prefactor, and are uncertain by about 15%. The largest misses, on diamond, are each for one mechanism. RPBE has no dispersion term, so can put a state that dispersion binds, as it does a large adsorbed molecule, far too high. The methods' agreement is therefore also counted without it."], "members": [{"member": "Ge, at neighbouring atoms of two dimers in one row (Ge–Cl and Ge–H)", "note": "The program warned of one of its states in HSE06-D3(BJ).", "r²SCAN+rVV10": 2.12, "HSE06-D3(BJ)": 2.11, "rev-vdW-DF2": 1.71, "RPBE": 1.49}, {"member": "Si, at neighbouring atoms of two dimers in one row (Si–Cl and Si–H)", "r²SCAN+rVV10": 3.01, "HSE06-D3(BJ)": 2.95, "rev-vdW-DF2": 2.74, "RPBE": 2.43}], "agreement": {"margin": 0.03, "all methods but RPBE": {"on_each_member's_sign": {"agree": 2, "disagree": 0}, "on_each_pair's_order": {"agree": 1, "disagree": 0}}, "all methods": {"on_each_member's_sign": {"agree": 2, "disagree": 0}, "on_each_pair's_order": {"agree": 1, "disagree": 0}}, "HSE06-D3(BJ) against r²SCAN+rVV10": {"on_each_member's_sign": {"agree": 2, "disagree": 0}, "on_each_pair's_order": {"agree": 1, "disagree": 0}, "mean_difference": -0.035, "mean_absolute_difference_as_percent_of_the_mean_size": 1.4, "mean_absolute_difference_in_changes_between_members_as_percent_of_their_mean_size": 5.6}, "rev-vdW-DF2 against r²SCAN+rVV10": {"on_each_member's_sign": {"agree": 2, "disagree": 0}, "on_each_pair's_order": {"agree": 1, "disagree": 0}, "mean_difference": -0.34, "mean_absolute_difference_as_percent_of_the_mean_size": 13.3, "mean_absolute_difference_in_changes_between_members_as_percent_of_their_mean_size": 15.7}, "RPBE against r²SCAN+rVV10": {"on_each_member's_sign": {"agree": 2, "disagree": 0}, "on_each_pair's_order": {"agree": 1, "disagree": 0}, "mean_difference": -0.605, "mean_absolute_difference_as_percent_of_the_mean_size": 23.6, "mean_absolute_difference_in_changes_between_members_as_percent_of_their_mean_size": 5.6}}}]}